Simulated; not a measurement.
{"formula": "KFeF4", "space_group": "Cmcm", "property": "phonon spectrum", "method": {"name": "harmonic phonons by finite displacements in r²SCAN+U", "program": "Our DFT code for the forces and phonopy 4.13 for the interpolation, with our own scripts for the force constants and sums", "known_error": "In our tests of r²SCAN, 11 of 136 crystals with a measured structure had an imaginary mode, and in 7 crystals whose lowest mode was at 20i to 73i cm⁻¹, VASP's lay within 9 cm⁻¹ of it."}, "notes": ["The force constants are from frozen waves at 8 distinct wavevectors, on a superlattice that is at least 7 Å across.", "Its magnetic state has less symmetry than its space group, as has any distortion that comes with it, which can split modes, and where it makes two kinds of one named point, the softer is listed.", "The LO–TO splitting is from Born charges and ε∞ found by perturbation theory in our DFT code with PBEsol+U, on the crystal as relaxed in PBEsol+U, with a U of 3.5 eV on Fe, so the longitudinal modes and the highest frequency are less sure than the rest.", "The optical frequencies at Γ are without the shift of the longitudinal modes.", "The zone's boundary is listed only where a wave doubles the cell.", "A negative frequency is an imaginary one.", "Wavevectors q are in the reciprocal axes of the conventional cell. After ≡ comes the shortest equivalent one.", "The remaining notes are on the crystal's structure and ground state.", "In our tests on five chlorides and bromides, the gap in r²SCAN with a U was up to 1.5 eV too narrow. We have tested no fluoride, whose gap may be several eV too narrow.", "r²SCAN+U can choose the wrong magnetic order, or give one to a crystal that really has none."], "caution": "Some of these results are doubtful; see the notes after them.", "values": {"has_imaginary_modes": true, "most_imaginary_frequency_cm-1": -41, "most_imaginary_at": "q = (1/2, 1/2, 0)", "highest_frequency_cm-1": 629, "optical_frequencies_at_gamma_cm-1": [89, 97, 104, 104, 107, 109, 122, 148, 152, 163, 173, 174, 178, 189, 195, 200, 208, 209, 215, 219, 230, 243, 287, 289, 389, 425, 461, 465, 470, 501, 525, 543, 557], "highest_longitudinal_frequency_at_gamma_cm-1": 626, "frequencies_at_zone_boundary_cm-1": {"q = (1/2, 1/2, 0)": [-41, 51, 58, 74, 89, 123, 124, 126, 134, 140, 148, 164, 170, 172, 174, 198, 200, 207, 208, 225, 255, 258, 269, 276, 292, 340, 363, 373, 410, 412, 420, 466, 535, 550, 560, 592], "q = (1, 0, 0) ≡ (0, 1, 0)": [35, 54, 80, 94, 96, 98, 100, 102, 110, 142, 146, 146, 150, 160, 177, 178, 187, 198, 203, 207, 209, 216, 216, 225, 251, 289, 302, 385, 404, 461, 465, 470, 506, 554, 557, 629], "q = (1/2, 1/2, 1/2)": [43, 43, 84, 84, 104, 104, 106, 106, 139, 139, 149, 149, 180, 180, 199, 199, 207, 207, 232, 232, 259, 259, 273, 273, 299, 299, 357, 357, 415, 415, 436, 436, 542, 542, 588, 588], "q = (0, 0, 1/2)": [59, 59, 61, 61, 110, 110, 115, 115, 119, 119, 123, 123, 170, 170, 173, 173, 204, 204, 206, 206, 217, 217, 237, 237, 284, 284, 329, 329, 460, 460, 463, 463, 537, 537, 574, 574], "q = (1, 0, 1/2) ≡ (0, 1, 1/2)": [64, 64, 66, 66, 107, 107, 112, 112, 118, 118, 137, 137, 172, 172, 178, 178, 185, 185, 204, 204, 215, 215, 232, 232, 289, 289, 319, 319, 424, 424, 463, 463, 562, 562, 588, 588]}, "dispersion_cm-1": {"(ζ, 0, 0)": {"ζ = 0": [0, 0, 0, 89, 97, 104, 104, 107, 109, 122, 148, 152, 163, 173, 174, 178, 189, 195, 200, 208, 209, 219, 230, 243, 287, 289, 297, 389, 425, 461, 470, 501, 525, 543, 557, 570], "ζ = 1/2*": [-42, 40, 46, 96, 101, 109, 121, 129, 130, 139, 150, 164, 169, 174, 176, 192, 202, 207, 213, 221, 254, 258, 269, 279, 289, 340, 364, 371, 411, 412, 422, 466, 535, 549, 560, 591], "ζ = 1": [35, 54, 80, 94, 96, 98, 100, 102, 110, 142, 146, 146, 150, 160, 177, 178, 187, 198, 203, 207, 209, 216, 216, 225, 251, 289, 302, 385, 404, 461, 465, 470, 506, 554, 557, 629]}, "(0, ζ, 0)": {"ζ = 0": [0, 0, 0, 89, 97, 104, 104, 107, 109, 146, 152, 163, 166, 173, 174, 178, 193, 195, 200, 208, 209, 215, 219, 231, 243, 288, 289, 394, 425, 461, 465, 470, 501, 525, 557, 626], "ζ = 1/2*": [26, 37, 53, 92, 97, 100, 102, 106, 110, 145, 150, 151, 160, 167, 175, 178, 190, 196, 204, 206, 210, 215, 218, 228, 248, 287, 296, 390, 413, 461, 465, 470, 504, 541, 557, 628], "ζ = 1": [35, 54, 80, 94, 96, 98, 100, 102, 110, 142, 146, 146, 150, 160, 177, 178, 187, 198, 203, 207, 209, 216, 216, 225, 251, 289, 302, 385, 404, 461, 465, 470, 506, 554, 557, 629]}, "(0, 0, ζ)": {"ζ = 0": [0, 0, 0, 89, 97, 104, 104, 107, 110, 122, 148, 152, 163, 174, 174, 178, 189, 195, 200, 208, 215, 219, 230, 238, 287, 289, 297, 389, 425, 461, 465, 501, 522, 543, 557, 573], "ζ = 1/4*": [31, 31, 67, 82, 84, 103, 108, 113, 115, 119, 137, 151, 162, 172, 173, 182, 184, 199, 207, 210, 215, 219, 233, 239, 285, 286, 305, 366, 438, 461, 465, 485, 530, 541, 564, 575], "ζ = 1/2": [59, 59, 61, 61, 110, 110, 115, 115, 119, 119, 123, 123, 170, 170, 173, 173, 204, 204, 206, 206, 217, 217, 237, 237, 284, 284, 329, 329, 460, 460, 463, 463, 537, 537, 574, 574]}}, "density_of_states": {"bin_width_cm-1": 40, "percent_of_modes": [1, 7, 14, 13, 13, 12, 8, 6, 3, 1, 6, 5, 0, 5, 6, 0], "percent_imaginary": 0.2}, "mean_frequency_cm-1": null, "zero_point_energy_meV_per_atom": null, "vibrational_entropy_J_per_K_mol_atoms": null, "isochoric_heat_capacity_J_per_K_mol_atoms": null}, "structure": {"cell": {"a": 3.942, "b": 12.135, "c": 7.661}, "sites": [["K", "4c", 0, 0.2712, 0.25], ["Fe", "4a", 0, 0, 0], ["F", "4b", 0, 0.5, 0], ["F", "4c", 0, 0.0379, 0.25], ["F", "8f", 0, 0.1518, 0.5508]], "relaxed_in": "r²SCAN+U (U = 2.5 eV on Fe)", "starting_structure": "a calculated one from the Materials Project"}, "ground_state": {"method": "r²SCAN+U", "program": "our DFT code", "energy_above_hull_meV_per_atom": 0, "magnetic_order": "antiferromagnetic"}, "notes_on_the_results": {"notes": ["There are imaginary modes at 2 of the 8 wavevectors that were calculated. The lowest calculated mode is 41i cm⁻¹ at q = (1/2, 1/2, 0). It has 98% of its kinetic energy on F. F moves furthest. So the crystal would distort at 0 K, unless zero-point motion prevents it. Heat can make such a structure stable, which harmonic phonons can't show.", "The sums over the modes don't count as values, since they need every mode to be real. With every imaginary mode, which is 0.2% of all, taken as a real one of the same size, the sums over the zone give a mean frequency of 251 cm⁻¹, a zero-point energy of 46.8 meV per atom, and at 298 K an entropy of 27.1 and a heat capacity of 21.5 J/(K·mol of atoms). The lowest gap in the spectrum runs from 394 to 404 cm⁻¹.", "The forces are those of its calculated antiferromagnetic order at 0 K.", "The dispersion's lines are in the reciprocal axes of the conventional cell, and run from Γ up to the wave that doubles the primitive cell. A point with * is interpolated, which is least sure for the lowest branches, and can make a real mode imaginary. At ζ = 0 the longitudinal modes have their shift for that direction. On a superlattice under 10 Å across, a low mode with * can be off by half or more, as one was in our test of HfVGe. A mode with * that lies below the lowest calculated one may be the interpolation's own error. The moments make some equivalent directions unlike. Each line is only one of those, and its indices don't say which."]}, "run_times": {"this_property": ["Our DFT code, r²SCAN+U single point (24 atoms, 24 k-points, spin-polarised): 35 s on 4 vCPUs (AMD EPYC).", "Our DFT code, r²SCAN+U single point, 96 runs (spin-polarised): from 9 s (24 atoms, 24 k-points) to 33 s (48 atoms, 12 k-points) on 16 vCPUs, summing to 28 min.", "Our DFT code, PBEsol+U single point, 2 runs (24 atoms, spin-polarised): 10 s (24 k-points) and 19 s (120 k-points) on 4 vCPUs.", "Our DFT code, PBEsol+U relaxation (24 atoms, 24 k-points, spin-polarised, 5 steps): 29 s on 4 vCPUs (Intel Xeon 6975P-C).", "Our DFT code, PBEsol+U single point with band energies, 3 runs (24 atoms, 120 k-points, spin-polarised): from 21 s (bands at 41 k-points) to 42 s (bands at 88 k-points) on 16 vCPUs, summing to 87 s.", "Our DFT code, PBEsol+U DFPT permittivity and Born charges with their ground state (24 atoms, 48 k-points, 192-point k-mesh for the field's response in a reduced basis, spin-polarised): 5.9 min on 16 vCPUs (AMD EPYC).", "phonopy, phonon spectrum and thermal properties from given force constants (12 atoms): 4 s on 4 vCPUs (AMD EPYC).", "phonopy, phonon density of states from given force constants (12 atoms): 3 s on 4 vCPUs (AMD EPYC).", "phonopy, phonon dispersion from given force constants (12 atoms): 2 s on 4 vCPUs (AMD EPYC).", "Together these used 9.5 vCPU-hours."]}}